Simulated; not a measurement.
{"step": "NH2NH* → NH2N* + H*", "face": "Mo(110)", "about": "Part of a network of reactions for the thermal atomic layer deposition of Mo on itself. The slab was cut from the crystal at rev-vdW-DF2's lattice (a = 3.149 Å), and is 6.7 Å thick, with its lowest 50% of atoms held. In rev-vdW-DF2's tests of this slab with Cl, CO and an adatom, a finer k-mesh than the energies' moved an energy of adsorption by up to 0.03 eV (1.5%), a wider cell (where the site was the same) by 0.02 eV (0.8%), and more held layers by 0.02 eV (0.9%), where the percentages are of those energies' mean size. ", "method": "Plane-wave PAW DFT in our DFT code. rev-vdW-DF2 made the structures and vibrations, from starts that learned potentials proposed, and r²SCAN+rVV10, optB88-vdW and RPBE are single points on those structures. optB88-vdW is close kin to rev-vdW-DF2, so their agreement shows little, and RPBE has no dispersion, so it binds large fragments too weakly. A star marks what is adsorbed. Each fragment is alone in its cell on a clean face, where a film that grows is crowded and rough. Energies are electronic, with no zero-point energy unless they say so. The slab is Mo64, with its lowest 32 atoms held, in a cell of 1.12 nm² by 22.5 Å, with a dipole correction. Its k-mesh is 2×2 shifted for structures and 3×3 for energies, which are extrapolated from a Gaussian smearing of 0.2 eV. Each energy had a search for lower electronic states. rev-vdW-DF2's also tested for a magnet, and the other methods have spin only where it found one. Wavenumbers are with the slab held still, so by the reduced mass the stretch of a bond to one of its atoms is too low, by up to about half where that atom is much the lighter. Reactants and products are each at their lowest found, and apart, from runs that aren't among those timed here. Atoms count as bonded within 1.22 times the sum of their covalent radii plus 0.1 Å, and hollows of different stacking aren't told apart.", "search": "The learned potential PET-MAD began 18 scans and 40 guesses with the bonds half made, and refined the lowest, which it also tried at 24 other places. Another learned potential climbed from 32 copies of the lowest tops. DFT tried 4 of the lowest paths, and a lower one may exist. Moves between sites and conformers are taken to be faster than the step. One calculator jumped between all these structures, which is the likely cause of any warning on its trajectory's energy.", "known_errors": ["Against 15 barriers of small molecules on Ru, Rh, Ir and NiAl, derived from measurements (three are those of functionals that match molecular beams, one of them RPBE), the mean absolute error was 0.41 eV (46% of the mean size) in rev-vdW-DF2, 0.50 (55%) in r²SCAN+rVV10, 0.35 (39%) in optB88-vdW and 0.16 (18%) in RPBE. On average rev-vdW-DF2 put the 7 from the gas 0.56 eV (77%) too low, the 5 splittings on the surface 0.29 eV (31%) too low and the 3 recombinations 0.28 eV (22%) too high. In rev-vdW-DF2, 29 differences between them of over 0.2 eV (0.87 on average) were 58% off, and 86% had the right sign. So rev-vdW-DF2 missed our pass mark (0.2 eV and 25%, with differences under 50% off and 85% right in sign). RPBE met it. Trends between faces are barely tested. No measured case had a halogen, a precursor or a large ligand, or was on Mo or a silicide.", "A random 162 steps were searched again on PET-MAD alone, about three times as hard and from another seed. In rev-vdW-DF2 its top was over 0.1 eV lower (about 14% of a typical barrier) in 24, and that much higher in 11. Only 10 of the lower ones were converged saddles that lead to the products, and those were at most 0.5 eV lower.", "As a test of the program alone, VASP made r²SCAN+rVV10 single points on the same structures for 1099 steps of smaller fragments without spin. Its barriers differed from our DFT code's by a mean 0.004 eV (0.6% of their mean size), and by at most 0.03."], "outcome": "The top is a saddle that was converged on DFT's forces, with a negative curvature along its mode. DFT relaxations from its two sides gave the structures before and after it. Those could stop at 0.05 eV/Å, so either may be a shelf and no true minimum.", "top_above_the_reactants_eV": {"rev-vdW-DF2": 1.02, "r²SCAN+rVV10": 1.06, "optB88-vdW": 1.08, "RPBE": 1.08, "range": "0.06 eV, 6% of their mean size (0.06 eV without RPBE)"}, "reaction_energy_eV": {"rev-vdW-DF2": -0.66, "r²SCAN+rVV10": -0.73, "optB88-vdW": -0.62, "RPBE": -0.6, "range": "0.13 eV, 20% of their mean size (0.11 eV without RPBE)", "signs": "agree"}, "rates": {"about": "By transition-state theory, at kT/h over the highest in free energy of the top and the two sides, with no tunnelling, diffusion or count of equivalent paths. Where two fragments meet, a constant is per site, and is to be multiplied by both coverages. The adsorbate's atoms vibrate harmonically on a rigid slab, with imaginary modes and those under 50 cm⁻¹ raised to that, which understates the entropy of what is loosely bound.", "°C": [200, 300, 400], "forward": {"rev-vdW-DF2_zero_point_change_to_the_top_eV": -0.2, "rev-vdW-DF2_prefactor_over_the_top_at_300_°C_per_s": "1.5e+13", "log10_rate_constant_per_s": {"rev-vdW-DF2": [4.3, 6.0, 7.1], "r²SCAN+rVV10": [3.9, 5.6, 6.8], "optB88-vdW": [3.7, 5.5, 6.7], "RPBE": [3.7, 5.4, 6.6], "range": [0.6, 0.6, 0.5], "range_without_RPBE": [0.6, 0.5, 0.4]}}, "backward": {"rev-vdW-DF2_zero_point_change_to_the_top_eV": -0.05, "rev-vdW-DF2_prefactor_over_the_top_at_300_°C_per_s": "1.4e+13", "log10_rate_constant_per_s": {"rev-vdW-DF2": [-4.3, -1.2, 1.0], "r²SCAN+rVV10": [-5.5, -2.2, 0.2], "optB88-vdW": [-4.5, -1.4, 0.8], "RPBE": [-4.3, -1.2, 1.0], "range": [1.2, 1.0, 0.8], "range_without_RPBE": [1.2, 1.0, 0.8]}}}, "in_rev-vdW-DF2": {"apart": {"NH2NH*": "N to 2 Mo; N to 1 Mo", "H*": "H to 3 Mo", "NH2N*": "N to 3 Mo; N to 1 Mo"}, "along_the_path": {"before": {"eV_against_the_top_on_the_structures_mesh": -1.01, "parting_N1–H2_Å": 1.03, "bonded": "N to 2 Mo; N to 1 Mo"}, "top": {"eV_against_the_top_on_the_structures_mesh": 0.0, "parting_N1–H2_Å": 1.39, "bonded": "N to 3 Mo; H to 1 Mo; N to 1 Mo"}, "after": {"eV_against_the_top_on_the_structures_mesh": -1.66, "parting_N1–H2_Å": 3.17, "bonded": "N to 3 Mo; H to 3 Mo; N to 1 Mo"}}, "at_the_top": {"bonds_to_the_slab_Å": {"N1–Mo(s)": [2.07, 2.12, 2.32], "H2–Mo(s)": [1.86], "N3–Mo(s)": [2.23]}, "own_bonds_Å": {"N1–N3": 1.44, "N3–H4": 1.03, "N3–H5": 1.03}, "bader_charge_e": -0.73, "bader_charges_e": {"N1": -0.81, "H2": 0.01, "N3": -0.72, "H4": 0.39, "H5": 0.4}, "work_function_eV": {"clean": 4.84, "with_it": 4.18}, "d_band_centre_of_the_bonded_atoms_when_clean_eV": -0.21, "largest_move_of_a_slab_atom_Å": 0.14, "wavenumbers_cm-1": "1281i 154 200 335 412 431 554 575 859 1039 1187 1491 1534 3272 3390", "structure_Å": "N1 0.00 0.00 1.42; H2 -0.96 0.92 1.81; N3 -0.22 -1.17 2.23; H4 -1.09 -1.08 2.77; H5 0.58 -1.36 2.83; Mo(s) -0.34 -1.89 0.12; Mo(s) -1.40 0.75 0.01; Mo(s) 1.48 0.61 0.10"}}, "run_times": ["a search for a fragment's poses with the learned potential PET-MAD (69 atoms): 88 s on 16 vCPUs (AMD EPYC).", "a search for a step's saddles with the learned potential PET-MAD (69 atoms): 618 s on 16 vCPUs (AMD EPYC).", "rev-vdW-DF2 search for a saddle and its ends in our DFT code, with the learned potential PET-MAD choosing the steps, 2 runs (69 atoms): 449 to 639 s each on 16 vCPUs (AMD EPYC).", "rev-vdW-DF2 relaxation of a slab in our DFT code (64 atoms): 29 s on 16 vCPUs (AMD EPYC).", "rev-vdW-DF2 single point on a slab in our DFT code, with a search for lower electronic states, 3 runs (64 to 69 atoms): 19 to 288 s each on 16 vCPUs (AMD EPYC).", "r²SCAN+rVV10 single point on a slab in our DFT code, with a search for lower electronic states, 2 runs (64 to 69 atoms): 123 to 157 s each on 16 vCPUs (AMD EPYC).", "optB88-vdW single point on a slab in our DFT code, with a search for lower electronic states, 2 runs (64 to 69 atoms): 37 to 53 s each on 16 vCPUs (AMD EPYC).", "RPBE single point on a slab in our DFT code, with a search for lower electronic states, 2 runs (64 to 69 atoms): 32 to 43 s each on 16 vCPUs (AMD EPYC).", "searches for saddles and their ends with a learned potential, and not DFT (69 atoms): 21 s on one shared H100.", "rev-vdW-DF2 force constants of an adsorbate by finite differences in our DFT code (69 atoms): 457 s on 16 vCPUs (AMD EPYC)."]}